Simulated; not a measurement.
{"step": "Al(C2H5)I* → AlI* + C2H5*", "face": "θ-CuAl₂(001)", "about": "Part of a network of reactions for the thermal atomic layer deposition of CuAl2 on itself. The slab was cut from the crystal at rev-vdW-DF2's lattice (a = 6.044, c = 4.870 Å), and is 7.1 Å thick, with its lowest 55% of atoms held and Al outermost. In rev-vdW-DF2 it had the lowest surface energy of 29 endings of 9 low-index faces that aren't polar, each in its smallest cell, at chemical potentials midway between those of the film's equilibria with its two neighbouring solids. In rev-vdW-DF2's tests of this slab with Cl, CO and an adatom, a finer k-mesh than the energies' moved an energy of adsorption by up to 0.07 eV (5.8%), a wider cell (where the site was the same) by 0.02 eV (1.8%), and more held layers by 0.10 eV (8.0%), where the percentages are of those energies' mean size. The film is taken to be this form of the crystal, though it may grow in another, or be amorphous.", "method": "Plane-wave PAW DFT in our DFT code. rev-vdW-DF2 made the structures and vibrations, from starts that learned potentials proposed, and r²SCAN+rVV10, optB88-vdW and RPBE are single points on those structures. optB88-vdW is close kin to rev-vdW-DF2, so their agreement shows little, and RPBE has no dispersion, so it binds large fragments too weakly. A star marks what is adsorbed. Each fragment is alone in its cell on a clean face, where a film that grows is crowded and rough. Energies are electronic, with no zero-point energy unless they say so. The slab is Al64Cu24, with its lowest 48 atoms held, in a cell of 1.46 nm² by 25 Å, with a dipole correction. Its k-mesh is 3×3 for structures and 3×3 for energies, which are extrapolated from a Gaussian smearing of 0.2 eV. Each energy had a search for lower electronic states. rev-vdW-DF2's also tested for a magnet, and the other methods have spin only where it found one. Wavenumbers are with the slab held still, so by the reduced mass the stretch of a bond to one of its atoms is too low, by up to about half where that atom is much the lighter. Reactants and products are each at their lowest found, and apart, from runs that aren't among those timed here. Atoms count as bonded within 1.22 times the sum of their covalent radii plus 0.1 Å, and hollows of different stacking aren't told apart.", "search": "The learned potential PET-MAD began 18 scans and 40 guesses with the bonds half made, and refined the lowest, which it also tried at 24 other places. Another learned potential climbed from 32 copies of the lowest tops. DFT tried 4 of the lowest paths, and a lower one may exist. Moves between sites and conformers are taken to be faster than the step. One calculator jumped between all these structures, which is the likely cause of any warning on its trajectory's energy.", "known_errors": ["Against 15 barriers of small molecules on Ru, Rh, Ir and NiAl, derived from measurements (three are those of functionals that match molecular beams, one of them RPBE), the mean absolute error was 0.41 eV (46% of the mean size) in rev-vdW-DF2, 0.50 (55%) in r²SCAN+rVV10, 0.35 (39%) in optB88-vdW and 0.16 (18%) in RPBE. On average rev-vdW-DF2 put the 7 from the gas 0.56 eV (77%) too low, the 5 splittings on the surface 0.29 eV (31%) too low and the 3 recombinations 0.28 eV (22%) too high. In rev-vdW-DF2, 29 differences between them of over 0.2 eV (0.87 on average) were 58% off, and 86% had the right sign. So rev-vdW-DF2 missed our pass mark (0.2 eV and 25%, with differences under 50% off and 85% right in sign). RPBE met it. Trends between faces are barely tested. No measured case had a halogen, a precursor or a large ligand, or was on Mo or a silicide.", "In all 26 whole reactions that were checked against tabulated enthalpies (of metal halides, carbonyls and RuO₄), all four methods put the way from the gaseous precursor to the film too far uphill, by a mean 1.6 to 1.9 eV a molecule (47% to 57% of the mean size). Their spread doesn't show this error, and how it's shared among the steps is unknown.", "A random 162 steps were searched again on PET-MAD alone, about three times as hard and from another seed. In rev-vdW-DF2 its top was over 0.1 eV lower (about 14% of a typical barrier) in 24, and that much higher in 11. Only 10 of the lower ones were converged saddles that lead to the products, and those were at most 0.5 eV lower.", "As a test of the program alone, VASP made r²SCAN+rVV10 single points on the same structures for 1099 steps of smaller fragments without spin. Its barriers differed from our DFT code's by a mean 0.004 eV (0.6% of their mean size), and by at most 0.03."], "outcome": "The top is a saddle that was converged on DFT's forces, with a negative curvature along its mode. DFT relaxations from its two sides gave the structures before and after it. Those could stop at 0.05 eV/Å, so either may be a shelf and no true minimum.", "top_above_the_reactants_eV": {"rev-vdW-DF2": 0.57, "r²SCAN+rVV10": 0.61, "optB88-vdW": 0.55, "RPBE": 0.6, "range": "0.06 eV, 10% of their mean size (0.06 eV without RPBE)"}, "reaction_energy_eV": {"rev-vdW-DF2": 0.17, "r²SCAN+rVV10": 0.27, "optB88-vdW": 0.24, "RPBE": 0.22, "range": "0.10 eV, 44% of their mean size (0.10 eV without RPBE)", "signs": "agree"}, "rates": {"about": "By transition-state theory, at kT/h over the highest in free energy of the top and the two sides, with no tunnelling, diffusion or count of equivalent paths. Where two fragments meet, a constant is per site, and is to be multiplied by both coverages. The adsorbate's atoms vibrate harmonically on a rigid slab, with imaginary modes and those under 50 cm⁻¹ raised to that, which understates the entropy of what is loosely bound.", "°C": [200, 300, 400], "forward": {"rev-vdW-DF2_zero_point_change_to_the_top_eV": -0.03, "rev-vdW-DF2_prefactor_over_the_top_at_300_°C_per_s": "1.2e+12", "log10_rate_constant_per_s": {"rev-vdW-DF2": [6.3, 7.3, 8.0], "r²SCAN+rVV10": [5.8, 6.9, 7.7], "optB88-vdW": [6.5, 7.5, 8.2], "RPBE": [6.0, 7.1, 7.8], "range": [0.7, 0.6, 0.5], "range_without_RPBE": [0.7, 0.6, 0.5]}}, "backward": {"rev-vdW-DF2_zero_point_change_to_the_top_eV": -0.01, "rev-vdW-DF2_prefactor_over_the_top_at_300_°C_per_s": "9.3e+11", "log10_rate_constant_per_s": {"rev-vdW-DF2": [7.8, 8.5, 9.0], "r²SCAN+rVV10": [8.4, 9.0, 9.4], "optB88-vdW": [8.8, 9.3, 9.7], "RPBE": [8.1, 8.7, 9.2], "range": [1.0, 0.8, 0.7], "range_without_RPBE": [1.0, 0.8, 0.7]}}}, "in_rev-vdW-DF2": {"apart": {"Al(C2H5)I*": "Al to 2 Al; I to 1 Al", "AlI*": "Al to 4 Al and 1 Cu; I to 1 Al", "C2H5*": "C to 1 Al"}, "along_the_path": {"before": {"eV_against_the_top_on_the_structures_mesh": -0.09, "parting_Al1–C2_Å": 2.15, "bonded": "Al to 3 Al; C to 1 Al"}, "top": {"eV_against_the_top_on_the_structures_mesh": 0.0, "parting_Al1–C2_Å": 2.81, "bonded": "Al to 2 Al; C to 1 Al"}, "after": {"eV_against_the_top_on_the_structures_mesh": -0.14, "parting_Al1–C2_Å": 3.73, "bonded": "Al to 3 Al; C to 1 Al"}}, "at_the_top": {"bonds_to_the_slab_Å": {"Al1–Al(s)": [2.55, 2.55], "C2–Al(s)": [2.05]}, "own_bonds_Å": {"C2–H3": 1.12, "C2–H4": 1.11, "C2–C5": 1.53, "C5–H6": 1.1, "C5–H7": 1.1, "C5–H8": 1.1, "Al1–I9": 2.53}, "bader_charge_e": "not given, as its basins were doubtful", "work_function_eV": {"clean": 4.06, "with_it": 4.42}, "largest_move_of_a_slab_atom_Å": 0.73, "wavenumbers_cm-1": "74i 18 21 67 75 92 162 207 215 253 365 414 546 850 927 977 1154 1173 1352 1386 1428 1441 2775 2894 2905 2962 2976", "structure_Å": "Al1 0.00 0.00 1.95; C2 -1.93 1.96 2.50; H3 -1.55 1.05 3.03; H4 -3.01 1.91 2.76; C5 -1.29 3.20 3.14; H6 -1.78 4.12 2.78; H7 -0.22 3.27 2.89; H8 -1.38 3.19 4.24; I9 0.81 -0.73 4.24; Al(s) -1.57 -1.20 0.35; Al(s) 1.18 1.58 0.34; Al(s) -2.06 2.06 0.46"}}, "run_times": ["a search for a fragment's poses with the learned potential PET-MAD (97 atoms): 443 s on 16 vCPUs (Intel Xeon).", "a search for a step's saddles with the learned potential PET-MAD (97 atoms): 998 s on 16 vCPUs (AMD EPYC).", "rev-vdW-DF2 search for a saddle and its ends in our DFT code, with the learned potential PET-MAD choosing the steps, 2 runs (97 atoms): 449 to 1,337 s each on 16 vCPUs (AMD EPYC).", "rev-vdW-DF2 relaxation of a slab in our DFT code (88 atoms): 45 s on 16 vCPUs (AMD EPYC).", "rev-vdW-DF2 single point on a slab in our DFT code, with a search for lower electronic states, 3 runs (88 to 97 atoms): 29 to 436 s each on 16 vCPUs (AMD EPYC, Intel Xeon).", "r²SCAN+rVV10 single point on a slab in our DFT code, with a search for lower electronic states, 2 runs (88 to 97 atoms): 112 to 132 s each on 16 vCPUs (AMD EPYC).", "optB88-vdW single point on a slab in our DFT code, with a search for lower electronic states, 2 runs (88 to 97 atoms): 32 to 46 s each on 16 vCPUs (AMD EPYC).", "RPBE single point on a slab in our DFT code, with a search for lower electronic states, 2 runs (88 to 97 atoms): 34 to 50 s each on 16 vCPUs (AMD EPYC).", "searches for saddles and their ends with a learned potential, and not DFT (97 atoms): 26 s on one shared H100.", "rev-vdW-DF2 force constants of an adsorbate by finite differences in our DFT code, 2 runs (97 atoms): 521 to 639 s each on 16 vCPUs (AMD EPYC)."]}